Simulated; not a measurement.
{"formula": "Ta3PdCu", "space_group": "I4mm", "property": "surface energy and work function", "of": {"face": "(1 0 1)", "terminations": ["Ta, with Pd at 0.67 Å beneath it as cut", "Cu, with Ta at 0.61 Å and Ta at 1.30 Å beneath it as cut"]}, "method": {"name": "r²SCAN on a slab", "program": "dft", "known_error": "In our r²SCAN tests, work functions were 0.2 eV too low on average and up to 0.7 (37 faces of 16 crystals), and five elements' mean surface energies within 21% of measurement; compounds' are untested."}, "notes": ["The surface stress is rough: in our test on one face of a metal, it went from 0.8 to 1.9 N/m with the mesh and the thickness.", "The cut breaks 27.8 Ta–Ta (2.81 to 3.28 Å), 11.9 Ta–Cu (2.71 to 2.99 Å), 8.0 Pd–Cu (2.69 Å) and 8.0 Ta–Pd (2.76 Å) bonds per nm², for the two new faces together.", "The slab's two sides differ, so its energy and stress are their means, and any pair of numbers is in the order of the terminations.", "The slab is bare and stoichiometric. A learned potential (PET-OMat) chose its cut and starting positions, from which r²SCAN relaxed it, with its middle held. A reconstruction may have been missed, and no other thickness was tried.", "The values leave out spin–orbit coupling."], "values": {"mean_surface_energy_J_per_m2": 2.77, "work_function_eV": [3.8, 4.37], "mean_tensile_surface_stress_averaged_over_directions_N_per_m": 2.0, "outer_atoms_move_out_from_slab_middle_A": [{"Ta": -0.16}, {"Cu": -0.19}]}, "structure": {"cell": {"a": 3.279, "c": 14.979}, "sites": [["Ta", "2a", 0, 0, 0], ["Ta", "2a", 0, 0, 0.2163], ["Ta", "2a", 0, 0, 0.6062], ["Pd", "2a", 0, 0, 0.816], ["Cu", "2a", 0, 0, 0.4069]], "relaxed_in": "r²SCAN", "starting_structure": "a guess, made by putting other elements into another crystal's structure, and relaxing or resizing it with learned potentials", "slab": {"atoms": 25, "thickness_A": 16.0, "surface_cell": {"a": 3.28, "b": 7.84, "gamma": 102.1}}}, "ground_state": {"method": "r²SCAN", "program": "dft", "energy_above_hull_meV_per_atom": 0, "magnetic_order": "none"}, "notes_on_the_results": {"notes": ["Another cut of this face gives 2.71 J/m², as the mean of its two sides."]}, "run_times": {"this_property": ["The learned potential PET-OMat, first guess at the structure, which DFT may not use (5 atoms): 7 s on 4 vCPUs (AMD EPYC).", "The learned potential PET-OMat, screening and relaxations of candidate slabs, 3 runs (at most 112 atoms): from 26 s (1 face) to 2.4 min (14 faces) on 16 vCPUs, summing to 3.4 min.", "r²SCAN relaxation in a fixed cell, 5 runs (cell with vacuum): from 10 s (10 atoms, 121 k-points, 5 steps) to 6.0 min (60 atoms, 33 k-points, 7 steps) on 16 vCPUs, summing to 11 min.", "r²SCAN single point, 4 runs: from 29 s (10 atoms, 289 k-points, cell with vacuum) to 1.7 min (5 atoms, 2,499 k-points) on 4 vCPUs (AMD EPYC), summing to 4.5 min.", "r²SCAN single point, 5 runs: from 24 s (10 atoms, 1,632 k-points) to 2.4 min (60 atoms, 68 k-points, cell with vacuum) on 16 vCPUs (AMD EPYC), summing to 6.7 min.", "Together these used 5.8 vCPU-hours.", "These runs were for 5 cuts of its faces together."]}}